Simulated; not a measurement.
{"formula": "CaHfZrIr2", "space_group": "I-4m2", "property": "orbital make-up of the electronic states", "method": {"name": "r²SCAN, with Löwdin's projections of the states", "program": "our DFT code", "known_error": "In our tests on 61 crystals, our DFT code and VASP agreed within 0.05 eV on a centre and 1 point on a share nine times in ten, but another choice of orbitals often changes a share by 10 to 60% of itself, and typically moves a centre by 0.1 eV, or by 0.3 for an early metal's d and 0.7 for a metal's p."}, "notes": ["Our DFT code projects the states on free atoms' orbitals, made orthogonal by Löwdin's method, and our own script averages over energy, so counts and shares are approximate.", "A shell's centre is the mean energy of the middle 80% of its filled states, over all its element's atoms, and its marks are the means around their 10% and 90% points. Its count includes its share of the bonds, so a formally empty shell has one too.", "Energies are from the Fermi level, and states are counted down to −12 eV, or −17 for Hf 5d and Zr 4d. A shell may have gaps between its marks, so its centre is a mean and needn't be a level. Weight in a distant band can pull a mark far out, and the centre too.", "Densities of states are of both spins, and are converged to about 5%, except beside narrow peaks and in dips. Those at the Fermi level are averaged over about 0.1 eV, so beside a steep edge they take in its tail.", "The rest of the states lies in shells that aren't named, such as most elements' outer s, or in no orbital, as between the atoms. Most metals' empty p shells aren't projected on, so their neighbours' counts and shares take in part of that weight.", "The empty d shell of Ca is projected on for the shares, and not for the counts.", "The d shell of Ca is wide enough to take in part of the neighbours' states, so its weight at the Fermi level can be too high.", "These states are calculated without spin–orbit coupling, which would split Hf 5d and Ir 5d."], "structure": {"cell": {"a": 4.478, "c": 11.058}, "sites": [["Ca", "2a", 0, 0, 0], ["Hf", "2c", 0, 0.5, 0.25], ["Zr", "2d", 0, 0.5, 0.75], ["Ir", "4e", 0, 0, 0.3838]], "relaxed_in": "r²SCAN", "starting_structure": "a calculated one from the Alexandria database"}, "values": {"filled_shells": {"Hf 5d": {"electrons_per_atom": 3.0, "centre_eV": -2.45, "lower_mark_eV": -4.1, "upper_mark_eV": -0.4}, "Zr 4d": {"electrons_per_atom": 3.1, "centre_eV": -2.5, "lower_mark_eV": -4.2, "upper_mark_eV": -0.4}, "Ir 5d": {"electrons_per_atom": 8.1, "centre_eV": -3.03, "lower_mark_eV": -4.1, "upper_mark_eV": -1.7}}, "states_at_the_fermi_level_per_eV_per_atom": 0.68, "mean_states_per_eV_per_atom_in_ranges_from_the_fermi_level": {"−1.5 to 0 eV": 0.54, "−0.3 to 0 eV": 0.65, "0 to 0.3 eV": 0.65, "0 to 1.5 eV": 0.57}, "shares_at_the_fermi_level_percent": {"Zr 4d": 29, "Hf 5d": 27, "Ir 5d": 12, "Ca 3d": 11, "the rest": 21}, "states_at_the_fermi_level_per_eV_per_atom_of_its_element": {"Ca 3d": 0.37, "Hf 5d": 0.91, "Zr 4d": 1.0, "Ir 5d": 0.21}}, "ground_state": {"method": "r²SCAN", "program": "our DFT code", "energy_above_hull_meV_per_atom": 26, "magnetic_order": "none"}, "notes_on_the_results": {"notes": ["Within 1.5 eV of the Fermi level the density of states, per eV and atom and averaged over about 0.1 eV, is highest (0.78) at +0.95 eV. It stays above half of that from −0.58 to +1.18 eV. Within 1.5 eV of the Fermi level it is lowest (0.36) at −0.70 eV."]}, "run_times": {"this_property": ["Our DFT code, r²SCAN single point with density of states, 2 runs (5 atoms, 9×9×9 k-mesh, 16×16×16 k-mesh for the density of states): 68 to 71 s each on 4 vCPUs (AMD EPYC).", "Of these, the runs added for the analysis of the shells (methods run: r²SCAN) used 4.7 vCPU-minutes.", "Of these, the runs added for the analysis of the Fermi level (methods run: r²SCAN) used 4.5 vCPU-minutes.", "A calculation may also rest on runs that weren't added for it."]}}